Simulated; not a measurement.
{"formula": "Cs2NaYI6", "space_group": "Fm-3m", "property": "refractive index and optical absorption", "method": {"name": "r²SCAN+rVV10 by independent particles, moved to HSE06's gap, without excitons, local fields, phonons or spin–orbit coupling", "program": "dft", "known_error": "In our tests on 54 crystals with direct gaps over 1.2 eV, it missed the refractive index measured below the gap by 3% on average, while Abbe numbers were about a quarter too high, and absorption near the edge was often only half the measured."}, "notes": ["If p, d or f levels of I form a band edge, spin–orbit coupling mixes them, which can brighten a weak or forbidden transition, though not one that parity forbids.", "The onsets rest on HSE06's gap, which is too narrow in such halides, and leave out excitons, which lower a real edge and so take back part of that error. In our tests on five, that gap lay from 1.5 eV under the measured edge of absorption to 0.3 above it.", "The remaining notes are on the crystal's structure and ground state.", "The gap of a halide in r²SCAN+rVV10 is typically 25 to 35% too narrow, by our tests.", "With spin–orbit coupling a gap in r²SCAN+rVV10 is usually too narrow, so it needn't be nearer the real one than the gap without."], "caution": "Some of these results are doubtful; see the notes after them.", "values": {"refractive_index_at_long_wavelengths": 1.89, "electronic_permittivity": 3.58, "refractive_index_at_589_nm": 1.95, "abbe_number": 20, "onset_of_direct_absorption_at_1_per_μm_eV": 4.31, "onset_above_band_gap_eV": 0.18, "onset_of_direct_absorption_at_10_per_μm_eV": 4.52, "direct_absorption_at_589_nm_per_μm": 0, "efficiency_of_an_ideal_solar_cell_0.5_μm_thick_by_direct_absorption_percent": 0.0}, "structure": {"cell": {"a": 12.108}, "sites": [["Cs", "8c", 0.25, 0.25, 0.25], ["Na", "4a", 0, 0, 0], ["Y", "4b", 0.5, 0.5, 0.5], ["I", "24e", 0.2528, 0, 0]], "relaxed_in": "r²SCAN+rVV10", "starting_structure": "a calculated one from the Materials Project"}, "ground_state": {"method": "r²SCAN+rVV10", "program": "dft", "energy_above_hull_meV_per_atom": 10, "magnetic_order": "none"}, "notes_on_the_results": {"notes": ["Every transition is moved up by 0.61 eV, which makes the least direct gap 4.14 eV, as in HSE06. That is also its band gap.", "The transition across r²SCAN+rVV10's least direct gap, at Γ, is forbidden or nearly so: its Kane energy 2|p|²/m is under 0.01 eV. The first transition at that point whose mean Kane energy is 1 eV or more lies 0.29 eV higher.", "Up to 11 eV, the mean ε₂, smoothed by 0.1 eV, has peaks of 4.8 at 4.8 eV, 6.4 at 7.2 eV, 5.6 at 8.1 eV and 4.1 at 9.8 eV.", "Spin–orbit coupling, which is left out, narrows the least direct gap by 0.24 eV, and may move the onsets by as much."]}, "run_times": {"this_property": ["HSE06 single point with band energies (10 atoms, 16 k-points, bands at 2 k-points): 25 s on 16 vCPUs (Intel Xeon).", "r²SCAN+rVV10 single point with independent-particle optics (10 atoms, 4×4×4 k-mesh, 148 bands, k·p interpolation between the k-points): 76 s on 4 vCPUs (Intel Xeon).", "r²SCAN+rVV10 single point with independent-particle optics (10 atoms, 4×4×4 k-mesh, 1 k-point for the optics, 38 empty bands): 40 s on 4 vCPUs (Intel Xeon).", "Together these used 14 vCPU-minutes."]}}